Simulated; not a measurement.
{"formula": "Cu3GeS4", "space_group": "I-42m", "property": "relaxed structure and formation energy", "method": {"name": "r²SCAN", "program": "dft", "known_error": "On compounds other than oxides and halides in our tests, it missed measured formation enthalpies by 0.06 eV per atom and volumes by 1.6% on average. Its competing phases and elements may have used any of our builds. Put on one zero, their energies agreed within 0.13 meV per atom in nine of ten, but about one magnetic run in fifty ended in another state."}, "notes": ["A learned potential took the relaxation's first steps, and DFT finished it. No distortion of lower symmetry was looked for, except any that an order of spins or orbitals brings, so the crystal may be unstable against one.", "The hull is built from a list of measured and predicted phases of these elements, in the same method. Most of those were relaxed by a learned potential and then loosely by DFT, which in a few left the potential's cell as it was.", "In our tests the cohesive energies of 22 transition metals missed by 0.4 eV per atom on average, and a compound carries its elements' errors in proportion.", "The states at the Fermi level are averaged over about 0.1 eV.", "A label such as Cu1 counts that element's sites, in the structure's order.", "The formation energy is relative to fcc Cu, diamond Ge and orthorhombic S₈."], "structure": {"cell": {"a": 5.23, "c": 10.506}, "sites": [["Cu", "2a", 0, 0, 0], ["Cu", "4d", 0, 0.5, 0.25], ["Ge", "2b", 0, 0, 0.5], ["S", "8i", 0.2482, 0.2482, 0.3747]], "relaxed_in": "r²SCAN", "before_relaxation": {"source": "a calculated one from the Alexandria database", "space_group": "I-42m", "cell": {"a": 5.278, "c": 10.6}, "sites": [["Cu", "2a", 0, 0, 0], ["Cu", "4d", 0, 0.5, 0.25], ["Ge", "2b", 0, 0, 0.5], ["S", "8i", 0.249, 0.249, 0.3745]]}}, "values": {"formation_energy_eV_per_atom": -0.429, "energy_above_hull_meV_per_atom": 0, "cohesive_energy_eV_per_atom": 3.85, "band_gap_eV": 0.0, "states_at_fermi_level_per_eV_per_atom": 0.59, "unenhanced_sommerfeld_coefficient_mJ_per_K2_per_mol_of_atoms": 1.39, "density_g_per_cm3": 4.53, "volume_Å3_per_atom": 17.96, "magnetic_order": "none", "dimensions_of_bonding": 3, "is_polar": false, "nearest_neighbours_Å": {"Ge–S": 2.26, "Cu–S": 2.27}, "neighbours": {"Cu1": "4 S at 2.28 Å [CuS₄ tetrahedron]", "Cu2": "4 S at 2.27 Å [CuS₄ tetrahedron]", "Ge": "4 S at 2.26 Å [GeS₄ tetrahedron]", "S": "1 Ge at 2.26 Å and 3 Cu (2 at 2.27 and 1 at 2.28 Å)"}, "shortest_distances_of_other_pairs_Å": {"Cu–Cu": 3.7, "Cu–Ge": 3.7}, "lowest_mixture_of_other_formulas": [{"formula": "Cu5Ge2S7", "space_group": "C2", "share_of_atoms": 0.673, "formation_energy_eV_per_atom": -0.427, "structure_is_by_analogy": true}, {"formula": "Cu14Ge3S16", "space_group": "P-43n", "share_of_atoms": 0.317, "formation_energy_eV_per_atom": -0.389, "structure_is_by_analogy": true}, {"formula": "S", "share_of_atoms": 0.01}], "energy_above_that_mixture_meV_per_atom": -17}, "measured": ["Measured on Cu3GeS4 (C2/c): volume 28.57 Å³/atom (296 K, diffraction)."], "notes_on_the_results": {"notes": ["Through its 4 S, each Cu shares corners with 8 Cu (Cu–S–Cu 109°) and 4 Ge. Through its 4 S, Ge shares corners with 12 Cu.", "Learned potentials relaxed some other structures of this formula and put them higher, and DFT didn't calculate them. The nearest is in space group C2/m, and is estimated to lie about 120 meV per atom higher.", "The relaxed crystal is itself among the listed phases, one from Alexandria.", "No lower state came from starting with parallel or opposed spins."]}, "run_times": {"relaxation_and_ground_state": ["The learned potential PET-MAD, first guess at the structure, which DFT may not use (8 atoms): 15 s on 4 vCPUs (AMD EPYC).", "r²SCAN single point, 11 runs: from 5 s (8 atoms, 245 k-points, light settings) to 61 s (8 atoms, 600 k-points) on 4 vCPUs, summing to 4.0 min.", "r²SCAN single point (16 atoms, 128 k-points, spin-polarised, light settings): 10 s on 16 vCPUs (AMD EPYC).", "r²SCAN relaxation (8 atoms, 245 k-points, 4 steps): 16 s on 4 vCPUs (Intel Xeon 6975P-C).", "r²SCAN single point with band energies (8 atoms, 400 k-points, bands at 153 k-points): 18 s on 4 vCPUs (AMD EPYC 9R45).", "Together these used 22 vCPU-minutes."]}}